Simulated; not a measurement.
{"formula": "CaHfIr2", "space_group": "P4/mmm", "property": "plasma frequency and Fermi velocity", "method": {"name": "r²SCAN", "program": "The DFT code and BoltzTraP2 26.3.1", "known_error": "In our tests on 28 metals, its plasma frequencies missed the measured ones by 13% in the median and were mostly too high, most of all in the magnets Fe and FeSn, at 1.7 and 2.6 times the measured."}, "notes": ["BoltzTraP2 interpolated the bands from 1617 irreducible k-points. The sums over the Fermi surface are at 300 K, without spin–orbit coupling. The plasma frequency is Drude's, unscreened. All electrons are taken to have one mean free path λ, which isn't calculated. Correlations that make electrons heavier are left out."], "values": {"plasma_frequency_eV": 5.41, "rms_fermi_velocity_1e5_m_per_s": 8.48, "resistivity_times_mean_free_path_1e-16_ohm_m2": 14.7, "lowest_plasma_frequency_eV": 5.02, "highest_plasma_frequency_eV": 6.1, "resistivity_times_mean_free_path_along_best_axis_1e-16_ohm_m2": 10.9, "resistivity_times_mean_free_path_along_worst_axis_1e-16_ohm_m2": 17.9}, "structure": {"cell": {"a": 3.218, "c": 7.161}, "sites": [["Ca", "1a", 0, 0, 0], ["Hf", "1b", 0, 0, 0.5], ["Ir", "2h", 0.5, 0.5, 0.2833]], "relaxed_in": "r²SCAN", "starting_structure": "a calculated one from the Open Quantum Materials Database"}, "ground_state": {"method": "r²SCAN", "program": "dft", "energy_above_hull_meV_per_atom": 0, "magnetic_order": "none"}, "notes_on_the_results": {"notes": ["The plasma frequency is 5.02 eV in the ab plane and 6.10 along c, with a root mean square of 5.41. On their own k-mesh, these sums have 0.29 states per eV and atom at the Fermi level.", "The resistivity times λ is 17.9 × 10⁻¹⁶ Ω m² in the ab plane and 10.9 along c, with a harmonic mean of 14.7."]}, "run_times": {"this_property": ["r²SCAN single point with band energies, 6 runs (4 atoms, 576 k-points): from 11 s (bands at 105 k-points) to 19 s (bands at 600 k-points) on 4 vCPUs (AMD EPYC), summing to 88 s.", "r²SCAN single point with band energies (4 atoms, 576 k-points, bands at 1,617 k-points): 13 s on 16 vCPUs (AMD EPYC).", "BoltzTraP2, band interpolation and Boltzmann transport, 4 runs (4 atoms, 5 bands): from 12 s (105 irreducible k-points) to 23 s (1,617 irreducible k-points) on 4 vCPUs (AMD EPYC), summing to 65 s.", "Together these used 14 vCPU-minutes."]}}